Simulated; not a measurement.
{"formula": "Ho2Mo2C3", "space_group": "C2/m", "property": "optical response and colour of a metal", "method": {"name": "r²SCAN", "program": "our DFT code", "known_error": "In our tests on 21 metals, its reflectance near 633 nm missed the measured one by 4 percentage points in the median, but by 19 to 28 in copper, TiN and AuAl₂, and in an earlier test by 38 in VN."}, "notes": ["The spectrum is that of independent particles, without local fields or spin–orbit coupling. The free electrons' damping isn't calculated, but taken as 0.1 eV. The transitions between bands are smeared by 0.1 eV, and their lifetimes, which would smooth peaks and dips, are left out.", "A reflectance is a flat surface's at normal incidence, and the colour is that of its mirror reflection in daylight. They and ε are means over polarisations. The film is free-standing and has that mean ε, and the sunlight is AM1.5G. The sphere is far smaller than the wavelength, and a value for a range is a mean over photon energy. The dip is the lowest clear local minimum from 390 to 750 nm, and its place is only rough.", "The 4f electrons of Ho are held in the core, so every transition from or to them is missing.", "The lowest plasmon is taken as the first energy at which ε₁ rises through zero with an ε₂ under 2, or under 5 if that zero is sharp. The strongest peak of energy loss can lie far higher. Over 8 eV ε₁ often grazes zero, so the plasmon can be many eV wide, and another zero could have counted. Its energy hasn't been tested against measurement.", "The remaining notes are on the crystal's structure and ground state.", "Ho is calculated as trivalent, with its 4f electrons held in the core, so their moment and levels are left out. Its PAW file is pslibrary's, regenerated with an added f projector that was set by agreement with VASP."], "caution": "The crystal's structure or ground state is in some doubt; see the notes after the results.", "structure": {"cell": {"a": 11.666, "b": 3.326, "c": 5.689, "beta": 112.28}, "sites": [["Ho", "4i", 0.3898, 0, 0.1751], ["Mo", "4i", 0.157, 0, 0.326], ["C", "2a", 0, 0, 0], ["C", "4i", 0.2485, 0, 0.7338]], "relaxed_in": "r²SCAN", "starting_structure": "a measured one from the Crystallography Open Database"}, "values": {"unscreened_plasma_energy_of_free_electrons_eV": 3.04, "least_unscreened_plasma_energy_over_polarisations_eV": 2.43, "polarisation_of_plasmon_and_onset": "in the direction in which the crystal conducts best", "lowest_plasmon_eV": 18.04, "interband_onset_eV": null, "reflectance_percent": {"450 nm": 37, "550 nm": 45, "633 nm": 50, "650 nm": 50}, "permittivity_at_633_nm": {"ε1": -0.75, "ε2": 15}, "dip_in_reflectance": {"wavelength_nm": 400, "reflectance_percent": 34}, "interband_ε2": {"0.5 eV": 49, "0.75 eV": 37, "1 eV": 35, "1.25 eV": 30, "1.5 eV": 22, "2 eV": 14, "3 eV": 8.7, "5 eV": 10}, "plasmonic_quality_−ε1/ε2_at_633_nm": 0.05, "colour_CIELAB": {"L*": 73, "a*": -1, "b*": 9, "C*": 9}, "sunlight_absorbed_by_an_opaque_piece_percent": 48, "daylight_through_a_10_nm_film_percent": 33, "width_of_hyperbolic_range_eV": 0.0, "absorption_of_a_small_sphere_in_water_um2_per_um3": {"400 to 700 nm": 19, "700 to 1350 nm": 5.8}, "mean_interband_ε2_from_800_to_2500_nm": 33}, "ground_state": {"method": "r²SCAN", "program": "our DFT code", "energy_above_hull_meV_per_atom": 0, "magnetic_order_without_4f_moments": "none"}, "notes_on_the_results": {"notes": ["The free electrons' plasma energy is 3.04 eV (3.5 at 50° from a, 3.0 along b and 2.4 at 27° from c). The plasmon is given for light polarised in the direction in which the crystal conducts best. That polarisation's ε₁ first rises through zero at 2.88 eV, but with an ε₂ of 11 that is too damped to count as a plasmon. The lowest zero that is sharp, or has little loss, is the plasmon at 18.04 eV.", "Up to 8 eV, the mean ε₂ of the transitions between bands has a local peak of 11 at 4.4 eV. For light polarised in the direction in which the crystal conducts best, the ε₂ of the transitions between bands is already over 1 at 0.3 eV, the lowest energy that is looked at, so no onset is given. A clear window, in which it stays under 1 just above the plasmon, is looked for only where the plasmon lies under 5 eV.", "At 633 nm, by axis, ε is −3.2 + 16i at 40° from c, −0.30 + 14i at 18° from a and 1.3 + 15i along b. Depending on the polarisation, the reflectance runs from 47 to 54%, a contrast of 7 points.", "The absorption of a small sphere of it in water has no strong, clear peak between 0.5 and 5 eV, but rises to 43 μm² per μm³ by 5 eV. The sphere's plasmon needs ε₁ near −3.5 and a small ε₂.", "From 4.67 eV to 7.36 eV, ε₁ is negative for one polarisation and positive for another, and that is the widest of several such stretches. But to count as hyperbolic it has to be larger in size than ε₂ in both, and no such range is 0.05 eV wide. Within that stretch it comes nearest at 5.78 eV, where ε is −2.9 + 8.7i along b and 3.1 + 9.4i at 12° from c.", "The remaining notes are on the crystal's structure and ground state.", "Learned potentials relaxed some other structures of this formula and put them higher, and DFT didn't calculate them, so one may still be lower."]}, "run_times": {"this_property": ["Our DFT code, r²SCAN single point with independent-particle optics (7 atoms, 648 k-points, 52 empty bands): 24 min on 4 vCPUs (AMD EPYC)."]}}